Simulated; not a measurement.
{"material": "amorphous Ta₆₅Zn₃₅ oxide", "family": "optical oxide films and glasses", "design": {"base": "Ta", "second": "Zn", "second_percent": 35, "third": null, "third_percent": 0, "fourth": null, "fourth_percent": 0}, "nominal_atomic_percent": {"O": 66.39, "Ta": 21.85, "Zn": 11.76}, "method": "The learned potential PET-MAD-S 1.6 cooled 6 melts of about 101 atoms (starting temperature 3800 to 4400 K) at 84 to 96 K/ps, with its pressure corrected to DFT's, to 45% of their starting temperature, and then to 300 K in a few ps. r²SCAN+rVV10 then relaxed each glass's atoms and volume at 0 K. Springs kept the hot anions from pairing. So fast a quench leaves more disorder than a real glass has, and the composition may really crystallise or unmix. VASP then calculated the cells in r²SCAN+rVV10 at one k-point, without spin. A cell counts as relaxed if no force is over 0.15 eV/Å. A learned potential proposes how the ions follow a strain or a field, and directions in which it slides are pinned. That can leave one cell's modulus a fifth too high. The moduli are Voigt's averages, an upper bound. Neighbours are counted within 1.32 times the cation's usual distance to its three nearest anions, and their means are over the cations. The mean bond length averages each kind of bond's median. The formation energy is from the elements' crystals and molecules, whose runs had their own cutoff and k-meshes, with no correction. The electrons' responses are plain r²SCAN's. The spectrum is of independent electrons on a finer mesh, with the empty bands raised by HSE06's shift. Tauc's line is fitted where α is 30,000 to 200,000 per cm, and no gap is given where it ends well below the cells' lowest transitions. The index is at 633 nm, from ε∞ in a finite field, with that spectrum's dispersion.", "check_against_measurements": {"summary": "Against measurements on dense films and bulk glasses of oxides and oxynitrides, this method's mean error, and its root-mean-square error in a change, were: density 1% low and 5% (45 cases); Young's modulus 18% low and 21% (29 cases); index 1% high and 3% (34 cases); dielectric constant κ 3% low and 37% (76 cases); Tauc gap 13% low and 23% (31 cases, and 1 with no value). Over amorphous materials of all sorts, they were 1% high and 2% for 50 bond lengths, and 1% high and 13% for 53 coordination numbers. No formation energy or thermal conductivity was compared.", "properties": {"density": {"bar": "met", "least_change_taken_as_resolved": "12%"}, "Young's modulus": {"bar": "missed, with an error in a change of 21% (23% among films), against a bar of 11% and 64% for predicting no change", "least_change_taken_as_resolved": "26%"}, "refractive index": {"bar": "missed, with an error in a change of 4.1% among films, against a bar of 3.5% and 19% for predicting no change", "least_change_taken_as_resolved": "7%"}, "dielectric constant κ": {"bar": "missed, with an error in a change of 37% (45% among films), against a bar of 15% and 90% for predicting no change", "least_change_taken_as_resolved": "57%"}, "Tauc gap": {"bar": "missed, with an error in a change of 23%, against a bar of 9% and 39% for predicting no change", "least_change_taken_as_resolved": "26%"}, "mean bond length": {"bar": "missed, with an error in a change of 2.7% among films, against a bar of 2% and 22% for predicting no change", "least_change_taken_as_resolved": "4%"}, "mean coordination number": {"bar": "missed, with an error in a change of 13% (15% among films), against a bar of 10% and 69% for predicting no change", "least_change_taken_as_resolved": "17%"}}}, "density_g_per_cm3": {"mean": 7.244, "standard_error": 0.102, "cells": 6}, "youngs_modulus_gpa": {"mean": 90.332, "standard_error": 4.578, "cells": 6}, "refractive_index": {"mean": 2.059, "standard_error": 0.023, "cells": 4}, "static_dielectric_constant": {"mean": 16.318, "standard_error": 0.574, "cells": 4}, "tauc_gap_ev": {"mean": 4.724, "standard_error": 0.039, "cells": 4}, "mean_coordination": {"mean": 5.207, "standard_error": 0.035, "cells": 6}, "mean_bond_length_angstrom": {"mean": 1.97, "standard_error": 0.004, "cells": 6}, "formation_energy_ev_per_atom": {"mean": -2.685, "standard_error": 0.01, "cells": 6}, "reuss_lower_bound_on_youngs_modulus_gpa": 81.007, "neighbours": {"O": {"Ta": {"number": 1.853, "median_distance_angstrom": 1.961}, "Zn": {"number": 0.783, "median_distance_angstrom": 1.992}}, "Ta": {"O": {"number": 5.629, "median_distance_angstrom": 1.961}}, "Zn": {"O": {"number": 4.423, "median_distance_angstrom": 1.992}}}, "spectrum": {"note": "Near and below the gap it includes the defect states that so fast a quench leaves.", "photon_energy_ev": [3.7, 4.2, 4.7, 5.2, 5.7, 6.2, 6.7, 7.2, 7.7], "epsilon_2": [0.0, 0.0, 0.04, 0.503, 2.002, 3.903, 4.965, 5.406, 5.031]}, "notes_on_the_results": {"remarks": ["HSE06's highest filled and lowest empty levels at Γ, which may be a defect's, lie 4.55, 4.59, 4.70, 4.43 eV apart in the cells. It puts the six levels on each side of the gap 1.13 eV further apart, on average, than r²SCAN does.", "Tauc's line is fitted to the cells' mean r²SCAN spectrum of independent electrons, raised by that much, where α is 30,000 to 200,000 cm⁻¹. α first reaches 10,000 cm⁻¹ at 4.85 eV and 100,000 cm⁻¹ at 5.40 eV.", "The cells' own indices are 2.108, 1.999, 2.073, 2.055, and those cells' mean density is 7.206 g/cm³."]}, "run_times": ["melt and quench on the learned potential PET-MAD-S 1.6 (with VASP's single points, to correct its pressure), 6 runs (99 to 101 atoms): 4,077 to 11,780 s each on 4 vCPUs (AMD EPYC, Intel Xeon).", "r²SCAN+rVV10 relaxation in VASP, 6 runs (99 to 101 atoms): 1,154 to 2,786 s each on 16 vCPUs (AMD EPYC, Intel Xeon).", "r²SCAN response to a field in VASP, 4 runs (101 atoms): 1,913 to 4,194 s each on 16 vCPUs (AMD EPYC).", "r²SCAN+rVV10 force constants in VASP, 4 runs (101 atoms): 928 to 1,808 s each on 16 vCPUs (AMD EPYC, Intel Xeon).", "r²SCAN+rVV10 elastic constants in VASP, 6 runs (99 to 101 atoms): 1,846 to 3,113 s each on 16 vCPUs (AMD EPYC, Intel Xeon).", "HSE06 levels in VASP, 4 runs (101 atoms): 197 to 700 s each on 16 vCPUs (AMD EPYC, Intel Xeon).", "r²SCAN optical spectrum in VASP, 4 runs (101 atoms): 632 to 1,400 s each on 16 vCPUs (AMD EPYC, Intel Xeon).", "r²SCAN response to a field in VASP (again, by damped steps, as the Born charges had missed their sum rule) (101 atoms): 3,759 s on 16 vCPUs (Intel Xeon)."]}